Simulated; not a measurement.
{"formula": "Bi4Se3S3", "space_group": "Pmc2_1", "property": "point defect", "of": {"defect": "Mn on Bi's site", "site": ["Bi", "2b", 0.5, 0.4215, 0.9702]}, "method": {"name": "HSE06 supercell at one k-point, with the atoms held where r²SCAN+rVV10 left them after a search in PBEsol, and corrected for its size", "program": "VASP 6.6.1, with our DFT code for the band gap and the permittivities, and pydefect 0.10.1 for the correction", "known_error": "Twelve levels of V to Ni in five semiconductors, none an oxide or halide, lay 0.2 eV too near the valence band on average and up to 0.75."}, "notes": ["Charges from +4 to −2 were calculated, in a supercell of 60 atoms whose images lie 11.3 Å apart. There, at one mean-value k-point, away from Γ, VASP relaxed 50 defect structures with PBEsol, and then, with r²SCAN+rVV10, the best at each charge that the defect held. A relaxation stops, often at its first step in the second functional, once it is predicted to gain under 4 meV more in the first or 8 meV in the second, and that gain is counted. One that runs out of steps may have up to 50 meV left. The size correction (after Kumagai and Oba) uses a static permittivity of 20 to 107 by axis. Of three sites it is on the one that is lowest at a charge of +4, by 0.47 and 0.78 eV in PBEsol. Its other charges were started only there, and on another site its levels may differ. Of the four sites that Bi has, only three were calculated.", "Where Mn has a partly filled d or f shell, its levels are less sure, since its structures and spins come from semilocal functionals, and a hybrid too can misplace such a shell.", "Only the nearest neighbours are listed, so longer bonds may be left out.", "The remaining notes are on the crystal's structure and ground state.", "Without spin–orbit coupling, the gap in r²SCAN+rVV10 of a compound of Pb, Bi or Po can be far wider than the real one, as it is in PbTe and Bi₂Te₃.", "With spin–orbit coupling a gap in r²SCAN+rVV10 is usually too narrow, so it needn't be nearer the real one than the gap without."], "values": {"host_band_gap_eV": 1.68, "stable_charges": null, "transition_levels": [{"charges": "+3/+1", "above_valence_band_eV": null, "below_conduction_band_eV": null}, {"charges": "+1/-1", "above_valence_band_eV": null, "below_conduction_band_eV": null}]}, "structure": {"cell": {"a": 4.062, "b": 11.312, "c": 11.572}, "sites": [["Bi", "2a", 0, 0.0877, 0], ["Bi", "2a", 0, 0.2911, 0.3265], ["Bi", "2b", 0.5, 0.2114, 0.6505], ["Bi", "2b", 0.5, 0.4215, 0.9702], ["Se", "2a", 0, 0.0469, 0.7099], ["Se", "2a", 0, 0.3846, 0.5433], ["Se", "2b", 0.5, 0.1177, 0.4337], ["S", "2a", 0, 0.3075, 0.8651], ["S", "2b", 0.5, 0.1991, 0.1063], ["S", "2b", 0.5, 0.4456, 0.2738]], "relaxed_in": "r²SCAN+rVV10", "starting_structure": "a calculated one from the Materials Project"}, "ground_state": {"method": "r²SCAN+rVV10", "program": "our DFT code", "energy_above_hull_meV_per_atom": 11, "magnetic_order": "none"}, "notes_on_the_results": {"notes": ["VASP then ran HSE06 on seven of the defect's structures and on the perfect cell, with the atoms held. Those are the states that were stable in r²SCAN or might become so, with any other spin that lay lowest in PBEsol but that neither of the two could hold, and the hybrid hasn't tested any other charge. The valence-band top is the perfect cell's highest level, moved by r²SCAN's step from its k-point to the true top, and the gap of 1.7 eV is HSE06's by our DFT code. These values leave out spin–orbit coupling, which narrows the ground state's gap by 0.51 eV.", "As the Fermi level rises through the gap, the defect's charge seems to go from +3 to +1, then −1. (+3/+1) isn't settled: at a charge of +2, a further electron may well be held like the one before it, but this method can't show by how much. Whatever that state's energy, the charges +3 and +1 cross 0.21 eV above the valence-band top and 1.47 eV below the conduction-band bottom. The charge of +1 may not be stable at all, since the state at a charge of +2 may lie lower. (+1/−1) isn't settled, and came out 0.61 eV above the valence-band top and 1.07 eV below the conduction-band bottom. It takes more than one electron at once (negative U), and there the charge 0 lies 0.32 eV higher.", "Counting from the valence-band top, the study from r²SCAN+rVV10's energies, in the same gap, has (+3/0) unsettled at 0.47 eV; (0/−1) at 0.64 eV. Not all of that study's levels are settled.", "At a charge of +3, with three unpaired electrons and 81% of the atoms' spin on one Mn, it has 3 S at 2.25 to 2.31 Å and 2 Se at 2.48 to 2.59 Å, where Bi had 4 S at 2.70 to 2.97 Å and 2 Se at 3.11 Å (of which 1 S is now 3.74 Å away), and lies 0.6 Å off the site, and one S atom has moved 2.4 Å off its site, and two S have formed a bond of 2.05 Å. At a charge of +1, with five unpaired electrons and 96% of the atoms' spin on one Mn, it has 3 S at 2.34 to 2.43 Å and 2 Se at 2.59 to 3.21 Å, where Bi had 4 S at 2.70 to 2.97 Å and 2 Se at 3.11 Å (of which 1 S is now 3.64 Å away), and lies 0.6 Å off the site, and one S atom has moved 2.2 Å off its site, and two S have formed a bond of 2.09 Å. At a charge of −1, with five unpaired electrons and 97% of the atoms' spin on one Mn, it has 4 S at 2.53 to 2.63 Å, where Bi had 4 S at 2.70 to 2.97 Å and 2 Se at 3.11 Å (of which 2 Se are now 3.34 Å away), and lies 0.4 Å off the site.", "These further numbers aren't settled. Another state at a charge of +2 isn't counted, since some of the charge is in a band. If it is counted, then by HSE06's own states, at +3, +2, +1, 0, −1 and −2, the metastable (+3/+2) lies 0.21 eV below the conduction-band bottom. The energy of so spread a hole depends on the cell. At its one k-point, the perfect crystal's highest filled level lies 0.11 eV below the valence-band top, and the hole gains up to 0.08 eV by exchange with itself."]}, "run_times": {"this_property": ["Our DFT code, r²SCAN single point, 2 runs (20 atoms): 25 s (20 k-points) and 49 s (84 k-points) on 4 vCPUs (AMD EPYC).", "Our DFT code, r²SCAN single point with band energies, 2 runs (20 atoms, 20 k-points): 19 s (bands at 18 k-points) and 28 s (bands at 59 k-points) on 16 vCPUs (AMD EPYC).", "Our DFT code, r²SCAN single point with band energies, 2 runs (20 atoms): 31 s (20 k-points, bands at 7 k-points) and 41 s (63 k-points, bands at 4 k-points) on 4 vCPUs (AMD EPYC).", "Our DFT code, HSE06 single point with band energies (20 atoms, 32 k-points, bands at 3 k-points): 3.5 min on 32 vCPUs (AMD EPYC).", "Our DFT code, r²SCAN DFPT Γ-point phonons, permittivity and Born charges with their ground state (20 atoms, 40 k-points, further k-points of its own for the field's response): 5.7 min on 16 vCPUs (AMD EPYC).", "pydefect, finite-size charge corrections, 54 runs: 2 to 3 s each on 4 vCPUs, summing to 2.1 min.", "Its runs, timed or not, include those on the perfect crystal, and the semilocal search for the defect's structures."]}}